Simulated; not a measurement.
{"molecule": "SrCp", "what": "The cross section and rate for the ionisation of (cyclopentadienyl)strontium by electrons, with its polarisability, in the gas", "formula": "C5H5Sr", "ligands": {"Cp": "cyclopentadienyl"}, "about": "Each species is calculated as one molecule in vacuum, in its lowest form found. Molecules are chosen to fill series, and some have never been made.", "series": ["The ions of MCp, in the gas", "The ions of SrX, in the gas"], "method": {"structure": "The lowest form found of the neutral, a doublet, from starts that the learned potential OrbMol-v2 proposed. It was relaxed in ωB97X-D3(BJ), in PySCF.", "cross_section": "The binary-encounter-Bethe (BEB) model of Kim and Rudd (Phys. Rev. A 50, 3954), a formula with no fitted constant, on the binding and kinetic energies of Hartree–Fock orbitals from PySCF 2.15.1. Those are in def2-TZVP. The level with the largest share (93%) of the orbital that ωB97X-D3(BJ)'s ion lacks is moved to ωB97M-V's vertical ionisation energy, as is any that lies above that, and the others keep Hartree–Fock's energies, which are often too deep. The rates depend strongly on those levels, so they're rougher than the peak. It's the total over all the ions that a collision gives, but leaves out excitation followed by autoionisation. Orbitals of like energies are listed together. Atoms beyond Ne have that basis uncontracted, and SBKJC core potentials, after Huo and Kim (Chem. Phys. Lett. 319, 576). Ionisation from those cores is left out.", "on_G₀W₀'s_levels": "The same sum, on ωB97X-D3(BJ)'s orbitals in that basis, with their binding energies from PySCF's G₀W₀ (density-fitted, by analytic continuation), and with no level moved. Each estimates a band of the photoelectron spectrum, without spin–orbit coupling, though beyond about 20 eV a real band often breaks up into satellites. Levels that DFT puts deeper than 40 eV only keep DFT's energies, and are marked so. A level's make-up is Löwdin's, in the free atoms' orbitals. Each spin has levels of its own, which only roughly stand for the ion's multiplets.", "dipole_and_polarisability": "ωB97M-V without its VV10 term, in PySCF, with all electrons in x2c-TZVPPall and diffuse functions. The polarisability is the electronic part alone, from the dipole in small static fields."}, "checks_against_measurements": ["On 13 measured peak cross sections of main-group molecules (etchants, CO2 and halides of Si, Ga, Ge and Sn), BEB on Hartree–Fock's levels is off by a mean of 1.54 Å² (20.6%), and it misses the limits that were set beforehand (20% in values, 50% in their differences, and 85% of those with the right sign). Its mean signed error is -9.8%, and its largest is 3.71 Å². Its differences between related molecules are 38% off, and 10 of the 11 that are clearly not zero have the right sign. On those 13, BEB on G₀W₀'s levels is off by 22.7%, and misses the limits too. On 7 more (alcohols, oxides of nitrogen and C2H2), which are too few to judge, the two are off by 12.5% and 20.6%, or 16.1% and 19.5% with a rough value for SiMe4.", "The rates, and the cross sections away from the peak, aren't checked.", "On 240 measured photoelectron bands up to 20 eV, of 50 small closed-shell molecules with no metal (matched in order), G₀W₀ is off by a mean of 0.24 eV (1.6%) and at most 1.0 eV, which passes the limit of 3% that was set beforehand. On 58 measured first bands of closed shells, many with heavy atoms, G₀W₀ is off by a mean of 0.15 eV (1.3%) and at most 0.5 eV, which passes the limit of 3% that was set beforehand. Radicals' aren't checked.", "On 16 measured polarisabilities (of hydrides, halides, three metallocenes and OsO4), ωB97M-V is off by a mean of 0.31 Å³ (3.6%), which passes the limit of 6% that was set beforehand, as do its trends. It had no case like this one, so this counts as unchecked."], "vertical_ionisation_energy_eV": {"ωB97M-V": 4.82, "PBE0-D3(BJ)": 4.93, "r²SCAN-D4": 4.87, "B2GP-PLYP-D3(BJ)": 4.94, "CCSD(T)": 4.97}, "Hartree–Fock_orbitals_[binding_eV,kinetic_eV,electrons]": [[5.0, 2.8, 1, "moved to the ionisation energy"], [8.4, 27.2, 4], [14.0, 23.4, 2], [14.0, 36.8, 4], [14.7, 34.6, 4], [18.9, 25.8, 2], [19.8, 35.4, 4], [25.8, 41.0, 4], [31.4, 38.2, 2], [305.2, 435.9, 10]], "BEB_cross_section_Å²": {"8 eV": 3.18, "10 eV": 4.99, "12 eV": 6.51, "15 eV": 8.25, "20 eV": 11.0, "30 eV": 14.4, "50 eV": 16.3, "70 eV": 16.1, "100 eV": 14.9, "200 eV": 11.1, "500 eV": 6.24, "1000 eV": 3.73}, "its_peak": {"eV": 55, "Å²": 16.4}, "BEB_rate_coefficient_for_Maxwellian_electrons_m³_per_s": {"kT = 2 eV": {"value": 7.3e-15, "with_the_methods'_highest_and_lowest_ionisation_energies": [6.5e-15, 7.3e-15]}, "kT = 3 eV": {"value": 2.3e-14, "with_the_methods'_highest_and_lowest_ionisation_energies": [2.1e-14, 2.3e-14]}, "kT = 5 eV": {"value": 6.6e-14, "with_the_methods'_highest_and_lowest_ionisation_energies": [6.3e-14, 6.6e-14]}, "kT = 10 eV": {"value": 1.9e-13, "with_the_methods'_highest_and_lowest_ionisation_energies": [1.8e-13, 1.9e-13]}}, "on_G₀W₀'s_levels": {"G₀W₀_levels_[binding_eV,kinetic_eV,electrons,make-up]": [[5.2, 3.1, 1, "86% Sr 5s"], [8.4, 29.0, 4, "97% C 2p"], [12.7, 24.5, 2, "94% C 2p"], [12.8, 37.3, 4, "79% C 2p"], [13.3, 35.6, 4, "70% C 2p, 27% H 1s"], [17.2, 26.1, 2, "57% C 2p, 30% H 1s"], [17.6, 36.2, 4, "48% C 2p, 25% C 2s"], [22.0, 41.7, 4, "55% C 2s, 30% C 2p"], [26.4, 38.9, 2, "65% C 2s, 24% C 2p"], [279.1, 435.4, 10, "99% C 1s", "DFT's"]], "BEB_cross_section_Å²": {"8 eV": 2.32, "10 eV": 4.06, "12 eV": 5.54, "15 eV": 7.79, "20 eV": 11.1, "30 eV": 15.1, "50 eV": 17.4, "70 eV": 17.2, "100 eV": 16.0, "200 eV": 11.9, "500 eV": 6.72, "1000 eV": 4.01}, "its_peak": {"eV": 56, "Å²": 17.5}, "BEB_rate_coefficient_for_Maxwellian_electrons_m³_per_s": {"kT = 2 eV": 5.4e-15, "kT = 3 eV": 1.9e-14, "kT = 5 eV": 6e-14, "kT = 10 eV": 1.9e-13}, "agreement": "Its first level, at 5.21 eV, is 8% above ωB97M-V's vertical ionisation energy. Its peak is 7% above that on Hartree–Fock's levels, and its rate at kT = 3 eV is 18% below theirs."}, "in_ωB97M-V": {"dipole_moment_D": 1.32, "mean_polarisability_Å³": 31.2}, "atoms_in_ωB97X-D3(BJ)_Å": "Sr 0.000 0.000 0.000; C -1.042 1.293 -2.185; C -0.316 0.205 -2.718; C 1.057 0.444 -2.493; C 1.180 1.680 -1.821; C -0.117 2.204 -1.630; H -2.116 1.423 -2.227; H -0.736 -0.645 -3.241; H 1.874 -0.190 -2.813; H 2.108 2.159 -1.535; H -0.358 3.155 -1.173", "run_times": ["ωB97X-D3(BJ) relaxations of a neutral species, with its vibrations, and its single points in four functionals and with spin–orbit coupling, and its ions at that structure, its Hartree–Fock orbitals and its dipole in small fields, in PySCF (11 atoms): 554 s on 8 vCPUs (AMD EPYC).", "ωB97X-D3(BJ) single points of a neutral and its cation, with the neutral's Hartree–Fock orbitals and G0W0 levels, in PySCF (11 atoms): 59 s on 4 vCPUs (AMD EPYC)."]}